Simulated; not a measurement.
{"subject": "2H-MoS₂ with Sb on 6.25% of the S sites (2.3×10²¹ cm⁻³)", "series": ["Dopants on 6.25% of the S sites of 2H-MoS₂ (2.3×10²¹ cm⁻³)", "Sb on S in 2H-MoS₂"], "host": {"name": "2H-MoS₂", "space_group": "P6_3/mmc", "conventional_vectors_ang": {"a": [3.173, 0.0, 0.0], "b": [-1.587, 2.748, 0.0], "c": [0.0, 0.0, 12.436]}, "about": "Its lattice was relaxed beforehand in our DFT code, with r²SCAN+rVV10. It's the bulk layered crystal, and not a monolayer. Where the cell has several layers, only one holds a dopant.", "conduction_edge_at": "0.53 of the way from Γ to K", "valence_edge_at": "Γ"}, "cell": {"about": "One neutral dopant in a periodic cell with the undoped lattice, so the dopants form an ordered array, all of them substitutional, with no pairs, clusters or compensating defects. It doesn't show whether so much can be dissolved, or how much of it would be active in a real sample. In particular, one neutral dopant can't form a negative DX centre by taking another's electron.", "formula": "Mo8S15Sb", "nearest_dopants_apart_ang": 6.3, "vectors_ang": [[3.173, -5.496, 0.0], [-3.173, -5.496, 0.0], [0.0, 0.0, -12.436]]}, "structure": {"method": "r²SCAN+rVV10 in VASP 6.6.1 (our patched build), on a k-mesh of 4×4×4, shifted off Γ, with our own optimiser. PBEsol first relaxed 6 starts with no symmetry in a cell of 72 atoms: the dopant on its site, with its neighbours moved out or in, with a bond broken in either of two ways, and shaken. r²SCAN+rVV10 then relaxed the lowest few there, each with the symmetry that it nearly had, and the best once more with no symmetry and a bond stretched. The lowest, and up to three others that might be lower at this concentration, were then relaxed in this cell. A form with less symmetry is taken only if it's lower by about 0.03 eV. In r²SCAN+rVV10, a dopant whose valence differs from the replaced atom's began with a moment, and unless one is given lost it, or was lower without it. A hybrid's own relaxation, which wasn't run, might trap a carrier that this leaves free. On a k-mesh of 6×6×6, shifted off Γ, the best form's forces were large, so it was relaxed again there.", "site": "S site, beside 3 Mo", "point_group": "3m", "keeps_the_site's_symmetry": true, "dopant's_move_ang": 0.39, "bonds_ang": ["Mo 2.755", "Mo 2.755", "Mo 2.755"], "moment_bohr_magnetons": 0.7, "the_replaced_atom's_bonds_ang": ["Mo 2.405", "Mo 2.405", "Mo 2.405"], "atoms_near_the_dopant_ang": ["Sb 0.000 0.000 0.000", "Mo 0.000 1.839 2.051", "Mo -1.593 -0.920 2.051", "Mo 1.593 -0.920 2.051"]}, "lattice_strain": {"method": "r²SCAN+rVV10 in VASP 6.6.1 (our patched build): the doped cell's stress, less the undoped cell's and corrected for the plane waves' cutoff and the forces left on its atoms, over the host's stiffness. This is the strain that would free the cell, to first order, averaged over the dopant's orientations. It includes the free carriers' own effect. The bands below are at the undoped lattice, and the gap's further change is the undoped host's under this strain, in r²SCAN+rVV10.", "known_error": "Against measured lattices, for 17 dopants in Si, Ge, diamond, GaAs, GaSb and two oxides, the median error in the strain over the dopants' density was 0.25 Å³, or 9%, with every sign right, which passed our check. In those oxides, Nb's in SrTiO₃ was 1% too large, and Sn's in In₂O₃ 37% too small. It has no layered host.", "mean_linear_strain_percent": 0.87, "by_axis_percent": {"across c": 0.443, "along c": 1.723}, "linear_strain_over_the_dopants'_density_ang3": 3.77, "gap's_further_change_eV": 0.085}, "bands": {"method": "Each method is a self-consistent run in VASP 6.6.1 (our patched build) on the structure above, with a Gaussian smearing of 0.08 eV and no spin–orbit coupling. Our own script unfolds its orbitals by projecting them on the host's Bloch states. A doped cell's band edge is where most of the weight of the host's edge state has gone, so the dopant's own states may lie in the gap beyond it. Where the dopant splits degenerate states, an edge or valley is the mean of those that fold onto one k-point of the cell. Changes are from the same cell with no dopant, and an edge's own shift is against the mean potential at the cores of the host's atoms beyond the dopant's neighbours. A share on an atom is that of the weight within all the atoms' spheres. Carriers count as free where over half of their orbital (or 35%, if that gives a whole number of them) lies on the host's few states nearest the edge, or nearly all on its nearest dozen, and the edge itself holds some. Two filled orbitals that share one such state evenly count as one. The plane waves reach 330 eV, with the PAW files Mo_sv, S_GW and Sb_GW.", "known_error": "Which of a dopant's carriers are bound, and its own levels, weren't checked against measurements, and one dopant in a cell can't be a mixture of charge states. Mo on 6.25% of In₂O₃'s In sites has no free electrons here in HSE06, though measured Mo-doped films have 2 to 5×10²⁰ cm⁻³. In our tests on F in ZnO and Al in Si, a cutoff of 620 eV with finer grids moved the meta-GGAs' change of gap, Fermi level and mass by at most 1%. For Al in 54 atoms of Si, a finer k-mesh moved HSE06's by 3%, 1% and under 1%. The array's shape matters. For 147 dopants in two shapes of cell, scaled to one concentration, r²SCAN's change of gap differed by a median of 0.012 eV (28% of it), and for one in ten by over 0.04 eV, or more than its own size.", "HSE06, a screened hybrid": {"k_mesh": "3×3×3, through Γ", "spin": "It was started with a moment, and the array's moments are all parallel. An edge's level is the two spins' mean.", "outcome": "Its holes just fill the first of the bands into which the ordered array parts the host's valence band. So the edge holds them, but at the k-points that were run that band overlaps the next little or not at all, and they're given no Fermi level or mass. They might be free in a random alloy.", "moment_bohr_magnetons": {"in_the_dopant's_sphere": 0.18, "in_its_neighbours'": 0.27}, "undoped_gap_eV": 1.489, "gap_change_eV": -0.248, "conduction_edge": {"shift_eV": -0.002, "weight_kept_percent": 91, "on_the_dopant_percent": 4.0, "split_in_the_minority_spin_between": [{"shift_eV": -0.021, "weight_percent": 56}, {"shift_eV": 0.048, "weight_percent": 20}, {"shift_eV": 0.143, "weight_percent": 15}], "minority_spin_over_majority_eV": 0.05}, "valence_edge": {"shift_eV": 0.245, "weight_kept_percent": 92, "on_the_dopant_percent": 5.0, "minority_spin_over_majority_eV": 0.079}, "gap_between_the_cell's_filled_and_empty_bands_at_the_k_points_run_eV": -0.076, "next_valleys": [{"band": "conduction", "at": "K", "from_the_edge_when_undoped_eV": 0.002, "change_eV": null}], "notes": ["The cell's own gap is negative, as its filled and empty bands overlap."]}, "r²SCAN, a meta-GGA": {"k_mesh": "6×6×6, shifted off Γ", "spin": "It was started with a moment, and the array's moments are all parallel. An edge's level is the two spins' mean.", "outcome": "The dopant mixes so strongly with the host's valence band that its holes are neither clearly free nor clearly bound, so they are given no number, Fermi level or mass.", "moment_bohr_magnetons": {"cell": 0.71, "in_the_dopant's_sphere": 0.16, "in_its_neighbours'": 0.23}, "undoped_gap_eV": 1.03, "gap_change_eV": -0.172, "conduction_edge": {"shift_eV": 0.007, "weight_kept_percent": 91, "on_the_dopant_percent": 3.4, "split_in_the_minority_spin_between": [{"shift_eV": -0.016, "weight_percent": 58}, {"shift_eV": 0.034, "weight_percent": 16}, {"shift_eV": 0.132, "weight_percent": 17}], "minority_spin_over_majority_eV": 0.027}, "valence_edge": {"shift_eV": 0.179, "weight_kept_percent": 92, "on_the_dopant_percent": 4.8, "minority_spin_over_majority_eV": 0.046}, "next_valleys": [{"band": "conduction", "at": "K", "from_the_edge_when_undoped_eV": 0.064, "change_eV": null}]}, "TASK, a meta-GGA made for band gaps": {"k_mesh": "6×6×6, shifted off Γ", "spin": "It was started with a moment, and the array's moments are all parallel. An edge's level is the two spins' mean.", "outcome": "The dopant mixes so strongly with the host's valence band that its holes are neither clearly free nor clearly bound, so they are given no number, Fermi level or mass.", "moment_bohr_magnetons": {"cell": 0.77, "in_the_dopant's_sphere": 0.18, "in_its_neighbours'": 0.24}, "undoped_gap_eV": 1.225, "gap_change_eV": -0.21, "conduction_edge": {"shift_eV": -0.008, "weight_kept_percent": 88, "on_the_dopant_percent": 2.7, "split_in_the_minority_spin_between": [{"shift_eV": -0.021, "weight_percent": 54}, {"shift_eV": 0.026, "weight_percent": 18}, {"shift_eV": 0.091, "weight_percent": 15}], "minority_spin_over_majority_eV": 0.033}, "valence_edge": {"shift_eV": 0.202, "weight_kept_percent": 91, "on_the_dopant_percent": 4.4, "minority_spin_over_majority_eV": 0.064}, "next_valleys": [{"band": "conduction", "at": "K", "from_the_edge_when_undoped_eV": -0.072, "change_eV": null}], "notes": ["In this method the undoped conduction band has another state 0.07 eV further into the gap than the edge that is followed, and so a narrower gap than is given."]}, "LAK, a meta-GGA made for gaps and bonding": {"k_mesh": "6×6×6, shifted off Γ", "spin": "It was started with a moment, and the array's moments are all parallel. An edge's level is the two spins' mean.", "outcome": "The dopant mixes so strongly with the host's valence band that its holes are neither clearly free nor clearly bound, so they are given no number, Fermi level or mass.", "moment_bohr_magnetons": {"cell": 0.8, "in_the_dopant's_sphere": 0.18, "in_its_neighbours'": 0.24}, "undoped_gap_eV": 1.08, "gap_change_eV": -0.188, "conduction_edge": {"shift_eV": 0.01, "weight_kept_percent": 90, "on_the_dopant_percent": 3.1, "split_in_the_minority_spin_between": [{"shift_eV": -0.006, "weight_percent": 58}, {"shift_eV": 0.034, "weight_percent": 14}, {"shift_eV": 0.134, "weight_percent": 17}], "minority_spin_over_majority_eV": 0.035}, "valence_edge": {"shift_eV": 0.198, "weight_kept_percent": 91, "on_the_dopant_percent": 5.5, "minority_spin_over_majority_eV": 0.064}, "next_valleys": [{"band": "conduction", "at": "K", "from_the_edge_when_undoped_eV": 0.039, "change_eV": null}]}}, "run_times": ["PBEsol relaxation of a doped cell in VASP, 6 runs (72 atoms): 698 to 1,100 s each on 8 vCPUs (AMD EPYC).", "r²SCAN+rVV10 relaxation of a doped cell in VASP, 3 runs (24 to 72 atoms): 666 to 2,807 s each on 32 vCPUs (AMD EPYC, Intel Xeon).", "r²SCAN+rVV10 relaxation of a doped cell in VASP (24 atoms): 476 s on 8 vCPUs (AMD EPYC).", "r²SCAN bands of the doped cell in VASP, 2 runs (24 atoms): 426 to 609 s each on 16 vCPUs (AMD EPYC).", "r²SCAN+rVV10 relaxation of a doped cell in VASP (24 atoms): 344 s on 16 vCPUs (AMD EPYC).", "r²SCAN+rVV10 stress of the doped cell in VASP, 2 runs (24 atoms): 962 to 1,090 s each on 16 vCPUs (AMD EPYC).", "r²SCAN+rVV10 stress of the undoped cell in VASP (24 atoms): 735 s on 8 vCPUs (AMD EPYC).", "r²SCAN bands of the undoped cell in VASP (24 atoms): 254 s on 16 vCPUs (AMD EPYC).", "TASK bands of the doped cell in VASP (24 atoms): 224 s on 16 vCPUs (AMD EPYC).", "TASK bands of the undoped cell in VASP (24 atoms): 183 s on 16 vCPUs (AMD EPYC).", "LAK bands of the doped cell in VASP (24 atoms): 224 s on 16 vCPUs (AMD EPYC).", "LAK bands of the undoped cell in VASP (24 atoms): 192 s on 16 vCPUs (AMD EPYC).", "HSE06 bands of the doped cell in VASP (24 atoms): 3,220 s on 32 vCPUs (Intel Xeon).", "HSE06 bands of the undoped cell in VASP (24 atoms): 1,951 s on 32 vCPUs (AMD EPYC).", "HSE06 bands of the undoped cell with carriers in a uniform background in VASP (24 atoms): 2,032 s on 32 vCPUs (AMD EPYC)."]}